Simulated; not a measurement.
{"formula": "Rb4Pa3US12", "space_group": "Im-3m", "property": "Bader charges", "method": {"name": "r²SCAN+rVV10, with Bader's analysis of the density", "program": "our DFT code", "known_error": "In our tests on over 100 crystals, our DFT code's and VASP's mean charges of an element differed by 0.01 e in the median, and by about 0.3 e at most, in perchlorates, where our DFT code's match a calculation with all the electrons."}, "notes": ["A Bader charge is not an oxidation state: in a salt it's usually smaller, and in an alloy it also counts how the atoms share the space.", "Our own script averages the atoms' charges, and gives any maximum of the density on a bond between two like atoms of a non-metal or metalloid to those atoms.", "The values leave out spin–orbit coupling.", "The remaining notes are on the crystal's structure and ground state.", "Few compounds of Pa have been made, so a missing competing phase is likelier than usual.", "A partly filled 5f shell has several states in r²SCAN, and a calculation can end in one that is up to 0.1 eV per atom above the lowest, with another gap and another ranking of the magnetic orders.", "The ground state's moments on uranium are the spins alone, without the orbital moments that spin–orbit coupling brings. The real moments on uranium, and their order, may be quite different, or they may vanish.", "r²SCAN puts the filled 5f levels of uranium too high and the empty ones too low, so the real gap may be much wider than r²SCAN's.", "With spin–orbit coupling a gap in r²SCAN+rVV10 is usually too narrow, so it needn't be nearer the real one than the gap without.", "r²SCAN+rVV10 can choose the wrong magnetic order, or give one to a crystal that really has none."], "caution": "The crystal's structure or ground state is in some doubt; see the notes after the results.", "structure": {"cell": {"a": 10.45}, "sites": [["Rb", "8c", 0.25, 0.25, 0.25], ["Pa", "6b", 0, 0.5, 0.5], ["U", "2a", 0, 0, 0], ["S", "12d", 0.25, 0, 0.5], ["S", "12e", 0.249, 0, 0]], "relaxed_in": "r²SCAN+rVV10", "starting_structure": "a calculated one from the Alexandria database"}, "values": {"mean_charges_e": {"Rb": 0.85, "Pa": 2.34, "U": 2.19, "S": -1.05}, "mean_basin_volumes_Å3": {"Rb": 28.2, "Pa": 18.5, "U": 18.3, "S": 32.0}}, "ground_state": {"method": "r²SCAN+rVV10", "program": "our DFT code", "energy_above_hull_meV_per_atom": 1, "magnetic_order": "antiferromagnetic"}, "notes_on_the_results": {"notes": ["The remaining notes are on the crystal's structure and ground state.", "The spins lie 9.0 Å or more apart and hardly couple, so they would be paramagnetic at all but the lowest temperatures.", "The ground state's band edges weren't searched for again with spin–orbit coupling, so its gap with that may be too wide."]}, "run_times": {"this_property": ["Our DFT code, r²SCAN+rVV10 single point with Bader charges (40 atoms, 32 k-points, spin-polarised): 3.4 min on 16 vCPUs (Intel Xeon)."]}}